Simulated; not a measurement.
{"formula": "C3H3N7O3", "space_group": "P-1", "property": "band gap under pressure", "method": {"name": "r²SCAN+rVV10, from cells of slightly less and more volume with the shape and atoms relaxed, at 0 K", "program": "dft", "known_error": "In our tests of r²SCAN on nine mostly stiff crystals without moments, the gap's dE/d ln V was on average 1.0 eV from the measured one and its dE/dP 7 meV per GPa, though a soft crystal's error per GPa can be many times that."}, "notes": ["Its molecules, chains or layers are only weakly bound to one another, so the modulus, and any slope per GPa, is rough.", "The remaining notes are on the crystal's structure and ground state.", "In a crystal of molecules, the gap in r²SCAN+rVV10 was typically 35 to 45% narrower than by G₀W₀ in our tests."], "structure": {"cell": {"a": 5.087, "b": 7.568, "c": 9.216, "alpha": 99.1, "beta": 96.38, "gamma": 105.51}, "sites": [["C", "2i", 0.0511, 0.2578, 0.1832], ["C", "2i", 0.1244, 0.8, 0.0422], ["C", "2i", 0.3284, 0.8491, 0.1806], ["H", "2i", 0.2448, 0.9057, 0.2756], ["H", "2i", 0.4559, 0.2631, 0.1289], ["H", "2i", 0.4798, 0.0526, 0.8325], ["O", "2i", 0.2493, 0.1342, 0.6337], ["O", "2i", 0.311, 0.4339, 0.6873], ["O", "2i", 0.3856, 0.6771, 0.204], ["N", "2i", 0.0894, 0.7225, 0.5972], ["N", "2i", 0.1103, 0.2875, 0.3361], ["N", "2i", 0.1377, 0.2099, 0.9546], ["N", "2i", 0.1898, 0.7706, 0.9027], ["N", "2i", 0.2481, 0.2472, 0.1001], ["N", "2i", 0.2478, 0.7276, 0.5207], ["N", "2i", 0.3699, 0.2919, 0.697]], "relaxed_in": "r²SCAN+rVV10", "starting_structure": "a measured one from the Crystallography Open Database"}, "values": {"gap_slope_with_pressure_meV_per_GPa": -117, "gap_slope_with_log_volume_eV": 1.79, "least_direct_gap_slope_with_log_volume_eV": 1.45, "hydrostatic_bulk_modulus_GPa": 15.3}, "ground_state": {"method": "r²SCAN+rVV10", "program": "dft", "energy_above_hull_meV_per_atom": 579, "band_gap_eV": 3.28, "magnetic_order": "none"}, "notes_on_the_results": {"notes": ["With 2% less and more volume (steps of 0.02 in ln V), and the shape and atoms relaxed, the pressure changes by +0.33 and −0.28 GPa, which is a bulk modulus of 15.3 GPa. Each 1% of volume changes a by 0.19%, b by 0.43% and c by 0.27%, and the angles too.", "The r²SCAN+rVV10 gap changes by −37 meV when squeezed and by +35 meV when stretched, so dE/d ln V is 1.79 eV and dE/dP is −116.6 meV per GPa.", "The least direct gap changes by −30 meV when squeezed and by +29 meV when stretched, so its dE/d ln V is 1.45 eV and its dE/dP is −94.9 meV per GPa."]}, "run_times": {"this_property": ["r²SCAN+rVV10 relaxation in a fixed cell, 11 runs (32 atoms, 128 k-points): from 28 s (4 steps) to 1.8 min (10 steps) on 16 vCPUs, summing to 10 min.", "r²SCAN+rVV10 single point with band energies, 3 runs (32 atoms, bands at 83 k-points): from 10 s (30 k-points) to 23 s (36 k-points) on 16 vCPUs, summing to 50 s.", "Together these used 3.0 vCPU-hours."]}}